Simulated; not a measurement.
{"formula": "MgZnSe2", "space_group": "P-4m2", "property": "a dopant's or impurity's charge states, levels and formation energy", "of": {"defect": "Pd on Mg's site"}, "series": ["Guests on Mg's site in MgZnSe2 (P-4m2)", "Pd on Mg's site in different crystals"], "results": {"r²SCAN+rVV10": {"method": {"name": "r²SCAN+rVV10 supercell at one k-point, searched from several starting structures in PBEsol, corrected for its size, and set against HSE06's band edges, with the energies of the states that are stable or nearly so from a larger supercell of 96 atoms", "program": "VASP 6.6.1 for the supercells and the alignment of the band edges, and our DFT code for the host's permittivities, gap in HSE06 and competing phases, with our own scripts for the search, the relaxations and the size correction", "known_error": "As it's run here, against 33 measured levels of 4d and 5d metals on a site (21 in Si or Ge), this method was 0.18 eV off on average, or 14% of the gap (35% at worst), and mostly too high, where guessing mid-gap is 26% off. Any that it didn't find in the gap (5) count as at its edge. That passed our mark. The tests of the method as it's run here weren't blind: the calculation, and our rules for which values count, were refined after results on those cases had been seen, though nothing was fitted to them. Formation energies were checked only for 8 interstitial 3d metals in Si, and were 0.43 eV (16%) from measured ones on average, and mostly too low.", "formation_energies": "They are VASP's, all lowered by 0.02 eV, which is our DFT code's difference from it on single points at a charge of 0, each with its own elements. That is because VASP's PAW files here are lighter."}, "values": {"host_band_gap_in_HSE06_eV": 2.94, "stable_charges": [1, 0, -1, -2], "transition_levels": [{"charges": "+1/0", "above_valence_band_eV": 0.8, "below_conduction_band_eV": 2.15}, {"charges": "0/-1", "above_valence_band_eV": 1.73, "below_conduction_band_eV": 1.21}, {"charges": "-1/-2", "above_valence_band_eV": 2.87, "below_conduction_band_eV": 0.08}], "formation_energy_with_fermi_level_at_valence_band_top_eV": {"+3": 1.48, "+2": 0.96, "+1": 0.84, "0": 1.64, "-1": 3.37, "-2": 6.24}, "formation_energy_with_fermi_level_in_mid_gap_eV": 1.64, "growth_for_these_energies": {"favours_the_defect": "most", "chemical_potentials_from_elements_at_0_K_eV": {"Pd": -0.26, "Mg": -2.44}, "in_equilibrium_with": ["the phases into which the crystal would decompose, in its place", "solid PdSe from the Materials Project", "solid MgSe from the Materials Project"]}, "unpaired_electrons": {"+1": null, "0": 2, "-1": 1, "-2": 0}, "capture_of_a_carrier": {"charge_before": -1, "captures": "hole", "zero_phonon_line_eV": 1.73, "relaxation_energy_eV": 0.26, "mean_phonon_energy_meV": 24, "huang_rhys_factor": 10.9, "classical_barrier_to_nonradiative_capture_eV": 2.04, "emission_peak_if_radiative_eV": 1.47, "emission_width_at_300_K_eV": 0.29}}, "bader_charges": {"method": "Bader's partition of r²SCAN+rVV10's density in our DFT code, on VASP's structures and spins, in units of e. They are usually much smaller than formal charges.", "by_the_cell's_charge": {"+1": {"guest": 0.36, "atom_that_it_replaces": 1.65, "nearest_neighbours": [{"element": "Se", "count": 4, "mean_charge": -0.82, "in_the_perfect_crystal": -1.25}]}, "0": {"guest": 0.29, "atom_that_it_replaces": 1.65, "nearest_neighbours": [{"element": "Se", "count": 4, "mean_charge": -0.92, "in_the_perfect_crystal": -1.25}]}, "−1": {"guest": 0.14, "atom_that_it_replaces": 1.65, "nearest_neighbours": [{"element": "Se", "count": 4, "mean_charge": -1.0, "in_the_perfect_crystal": -1.25}]}, "−2": {"guest": -0.23, "atom_that_it_replaces": 1.65, "nearest_neighbours": [{"element": "Se", "count": 4, "mean_charge": -1.03, "in_the_perfect_crystal": -1.25}]}}}, "second_code": {"method": "Our DFT code repeated the stable states in r²SCAN+rVV10 as single points on VASP's structures and spins, with its own PAW files and its own energies of the elements. It then searched each for a lower electronic state, with the spin free and the atoms held. The structures, the band edges, any change in a larger supercell and any hydrogen-like estimate are taken from the first calculation, so those aren't checked.", "levels_above_valence_band": {"(+1/0)": {"VASP_eV": 0.8, "dft_eV": 0.79, "difference_as_percent_of_the_gap": -0.1}, "(0/−1)": {"VASP_eV": 1.73, "dft_eV": 1.73, "difference_as_percent_of_the_gap": -0.2}, "(−1/−2)": {"VASP_eV": 2.87, "dft_eV": 2.88, "difference_as_percent_of_the_gap": 0.4}}, "formation_energy_from_the_elements_in_mid_gap": {"VASP_eV": 3.84, "dft_eV": 3.82, "difference_as_percent": -0.5}, "search_by_charge": {"+1": "It found no state more than 0.05 eV lower.", "0": "It found no state more than 0.05 eV lower.", "−1": "It found no state more than 0.05 eV lower.", "−2": "It found no state more than 0.05 eV lower."}}, "g0w0": {"method": "Our DFT code ran G₀W₀ from r²SCAN, without spin–orbit coupling, on the host's own cell, with a k-mesh of 4×4×3, and on the defect's closed shells, with the supercell's 48 sites and one k-point. A closed shell's quasiparticle gives the level with the atoms held, and our own code corrects that for the cell's size, taking its charge as a point. VASP's energy of the relaxation that follows is added where an electron leaves, and subtracted where one arrives. A level that takes several electrons at once is the mean of its steps. These levels weren't converged in the cell's size or checked against measurements, and a d or f level can depend strongly on the functional from which G₀W₀ starts.", "host's_gap_eV": 3.52, "levels": {"(−1/−2)": {"r²SCAN+rVV10's_level_as_percent_of_HSE06's_gap": 97, "G₀W₀'s_level_above_its_valence_band_eV": 3.41, "as_percent_of_its_gap": 97, "steps": [{"from_charge": -2, "to_charge": -1, "G₀W₀'s_level_with_the_atoms_held_eV": 3.1, "r²SCAN+rVV10's_relaxation_energy_eV": 0.35, "change_in_a_larger_supercell_eV": -0.04}]}}}}, "HSE06": {"method": {"name": "HSE06 supercell at one k-point, with the atoms relaxed from where r²SCAN+rVV10 left them after a search in PBEsol, and corrected for its size, with r²SCAN+rVV10's changes of energy in a larger supercell of 96 atoms", "program": "Our DFT code, after the semilocal runs in VASP 6.6.1, with our own scripts for the search, the relaxations and the size correction", "known_error": "As it's run here, against 33 measured levels of 4d and 5d metals on a site (21 in Si or Ge), this method was 0.12 eV off on average, or 10% of the gap (32% at worst), and mostly too high, where guessing mid-gap is 26% off. Any that it didn't find in the gap (6) count as at its edge. That passed our mark. The tests of the method as it's run here weren't blind: the calculation, and our rules for which values count, were refined after results on those cases had been seen, though nothing was fitted to them."}, "values": {"host_band_gap_eV": 2.94, "stable_charges": [1, 0, -1], "transition_levels": [{"charges": "+1/0", "above_valence_band_eV": 0.61, "below_conduction_band_eV": 2.33}, {"charges": "0/-1", "above_valence_band_eV": 1.6, "below_conduction_band_eV": 1.35}], "capture_of_a_carrier": {"charge_before": -1, "captures": "hole", "zero_phonon_line_eV": 1.6, "relaxation_energy_eV": 0.28, "mean_phonon_energy_meV": 25, "huang_rhys_factor": 11.6, "classical_barrier_to_nonradiative_capture_eV": 1.51, "emission_peak_if_radiative_eV": 1.31, "emission_width_at_300_K_eV": 0.3}}}, "DD-RSH-CAM": {"method": {"name": "DD-RSH-CAM supercell at one k-point, with the atoms relaxed from where r²SCAN+rVV10 left them after a search in PBEsol, and corrected for its size, with r²SCAN+rVV10's changes of energy in a larger supercell of 96 atoms", "program": "Our DFT code, after the semilocal runs in VASP 6.6.1, with our own scripts for the search, the relaxations and the size correction", "known_error": "As it's run here, against 31 measured levels of 4d and 5d metals on a site (21 in Si or Ge), this method was 0.17 eV off on average, or 13% of the gap (32% at worst), and mostly too high, where guessing mid-gap is 25% off. Any that it didn't find in the gap (6) count as at its edge. That passed our mark. It gave no value for 2 more. The tests of the method as it's run here weren't blind: the calculation, and our rules for which values count, were refined after results on those cases had been seen, though nothing was fitted to them."}, "values": {"host_band_gap_eV": 3.75, "stable_charges": [1, 0, -1], "transition_levels": [{"charges": "+1/0", "above_valence_band_eV": 0.81, "below_conduction_band_eV": 2.94}, {"charges": "0/-1", "above_valence_band_eV": 1.92, "below_conduction_band_eV": 1.83}], "capture_of_a_carrier": {"charge_before": -1, "captures": "hole", "zero_phonon_line_eV": 1.92, "relaxation_energy_eV": 0.34, "mean_phonon_energy_meV": 25, "huang_rhys_factor": 13.7, "classical_barrier_to_nonradiative_capture_eV": 1.81, "emission_peak_if_radiative_eV": 1.57, "emission_width_at_300_K_eV": 0.33}}}}, "agreement": "The functionals r²SCAN+rVV10, HSE06 and DD-RSH-CAM agree that this defect can turn positive (a donor level) or negative (an acceptor level), but not on its charges: in r²SCAN+rVV10 it is stable at a charge of +1, 0, −1 and −2; in HSE06 and DD-RSH-CAM at +1, 0 and −1. A level counts here however deep it is, and needn't dope the crystal. Of the levels that can be compared, (0/−1) differs most: r²SCAN+rVV10, HSE06 and DD-RSH-CAM put it 59%, 54% and 51% of the way up their gaps, and differ by 8% of the gap. These results aren't independent: the hybrids start from r²SCAN+rVV10's structures and spins, or from each other's, and try no other charge, and r²SCAN+rVV10 takes HSE06's band edges.", "formation_energy_from_the_elements_in_mid_gap": {"about": "The guest comes from its element at 0 K, and any atom that it replaces returns to its own, so no compound limits their chemical potentials. The Fermi level is in the middle of HSE06's gap, and each method has its own lowest charge there. The elements have r²SCAN's structures and magnetic orders in each method, but for weak moments and moves worth under 0.05 eV, and any change that r²SCAN found in a larger supercell is added in each. Unless it's noted otherwise, the r²SCAN and rev-vdW-DF2 values are VASP's, shifted by our DFT code's difference from it on single points in r²SCAN. The HSE06 value comes from the same code and supercells as its levels, with no dispersion forces. The rev-vdW-DF2 value comes from single points in VASP on r²SCAN's structures and spins, at each charge within 0.5 eV of the lowest in r²SCAN. HSE06's and rev-vdW-DF2's formation energies haven't been checked against measurements. HSE06's value rests on elemental Pd, and a hybrid is poorly suited to a metal with partly filled d bands.", "r²SCAN+rVV10": {"program": "VASP, shifted towards our DFT code", "charge": 0, "energy_eV": 3.82}, "HSE06": {"program": "our DFT code", "charge": 0, "energy_eV": 3.35, "by_charge_with_fermi_level_at_valence_band_top_eV": {"+1": 2.74, "0": 3.35, "−1": 4.95}}, "rev-vdW-DF2": {"program": "VASP, shifted towards our DFT code", "charge": 0, "energy_eV": 3.62}, "agreement": {"on_the_sign": "they agree", "spread_eV": 0.47, "spread_as_percent_of_the_mean_size": 13}}, "explaining_quantities": {"about": "These are for the first supercell, and the charges that came out stable, except those whose energy is only an estimate. Each functional relaxes from the last one's structure, and stops once it's predicted to gain under 8 meV more (16 in r²SCAN, after its first step), so distances may be a few hundredths of an Å off its own minimum, or still the last one's. One k-point can split bonds that should be equal, by as much as 6% for a soft centre in a narrow gap, and so a splitting of that size doesn't show a real distortion. A guest's move off its site may be false too. Orbitals are Kohn–Sham ones at the supercell's one k-point, which misses the band edges, and count from that functional's own valence-band top with no correction for the cell's charge, so they aren't transition levels. The nearest atoms needn't all be bonded.", "host_band_edges_on_r²SCAN+rVV10's_structure_with_the_mean_potentials_aligned": {"r²SCAN+rVV10": {"valence_band_top_eV": 0.0, "conduction_band_bottom_eV": 2.42}, "HSE06": {"valence_band_top_eV": -0.35, "conduction_band_bottom_eV": 2.6}}, "host_static_permittivity_in_r²SCAN_principal_values": [7.8, 8.1, 8.1], "r²SCAN+rVV10": {"moments_and_shares": "within VASP's atomic spheres", "nearest_atoms_of_the_replaced_atom_Å": {"Se": [2.55, 2.55, 2.55, 2.55]}, "by_charge": {"+1": {"is_settled": false, "nearest_atoms_Å": {"Se": [2.51, 2.51, 2.51, 2.51]}, "guest_off_its_site_Å": 0.01, "largest_move_of_a_host_atom_Å": 0.05, "the_cell's_moment_μB": 3, "moment_on_the_guest_μB": 1.09, "highest_filled_orbital": {"eV": 0.02, "percent_on_the_guest": 26}, "lowest_empty_orbital": {"eV": 0.54, "percent_on_the_guest": 50}}, "0": {"nearest_atoms_Å": {"Se": [2.53, 2.54, 2.54, 2.54]}, "guest_off_its_site_Å": 0.05, "largest_move_of_a_host_atom_Å": 0.12, "the_cell's_moment_μB": 2, "moment_on_the_guest_μB": 0.91, "highest_filled_orbital": {"eV": 0.6, "percent_on_the_guest": 56}, "lowest_empty_orbital": {"eV": 1.14, "percent_on_the_guest": 59}}, "-1": {"nearest_atoms_Å": {"Se": [2.52, 2.53, 2.57, 2.61]}, "guest_off_its_site_Å": 0.06, "largest_move_of_a_host_atom_Å": 0.14, "the_cell's_moment_μB": 1, "moment_on_the_guest_μB": 0.59, "highest_filled_orbital": {"eV": 1.39, "percent_on_the_guest": 67}, "lowest_empty_orbital": {"eV": 1.88, "percent_on_the_guest": 70}}, "-2": {"nearest_atoms_Å": {"Se": [2.44, 2.55, 2.59, 2.86], "Mg": [3.03]}, "guest_off_its_site_Å": 0.61, "largest_move_of_a_host_atom_Å": 0.47, "the_cell's_moment_μB": 0, "highest_filled_orbital": {"eV": 2.04, "percent_on_the_guest": 73}, "lowest_empty_orbital": {"eV": 3.53, "percent_on_the_guest": 4}}}}, "HSE06": {"moments_and_shares": "Hirshfeld's and Voronoi's, in our DFT code", "nearest_atoms_of_the_replaced_atom_Å": {"Se": [2.54, 2.54, 2.54, 2.54]}, "by_charge": {"+1": {"nearest_atoms_Å": {"Se": [2.47, 2.47, 2.48, 2.48]}, "guest_off_its_site_Å": 0.01, "largest_move_of_a_host_atom_Å": 0.08, "the_cell's_moment_μB": 3, "moment_on_the_guest_μB": 1.17, "highest_filled_orbital": {"eV": -0.09, "percent_on_the_guest": 14}, "lowest_empty_orbital": {"eV": 1.1, "percent_on_the_guest": 39}}, "0": {"nearest_atoms_Å": {"Se": [2.5, 2.51, 2.51, 2.51]}, "guest_off_its_site_Å": 0.07, "largest_move_of_a_host_atom_Å": 0.13, "the_cell's_moment_μB": 2, "moment_on_the_guest_μB": 0.98, "highest_filled_orbital": {"eV": 0.36, "percent_on_the_guest": 31}, "lowest_empty_orbital": {"eV": 1.8, "percent_on_the_guest": 47}}, "-1": {"no_atom_moved_in_this_functional": true, "nearest_atoms_Å": {"Se": [2.51, 2.53, 2.57, 2.61]}, "guest_off_its_site_Å": 0.06, "largest_move_of_a_host_atom_Å": 0.14, "the_cell's_moment_μB": 1, "moment_on_the_guest_μB": 0.67, "highest_filled_orbital": {"eV": 1.12, "percent_on_the_guest": 44}, "lowest_empty_orbital": {"eV": 2.83, "percent_on_the_guest": 61}}}}, "DD-RSH-CAM": {"moments_and_shares": "Hirshfeld's and Voronoi's, in our DFT code", "nearest_atoms_of_the_replaced_atom_Å": {"Se": [2.54, 2.54, 2.54, 2.54]}, "by_charge": {"+1": {"nearest_atoms_Å": {"Se": [2.47, 2.47, 2.47, 2.47]}, "guest_off_its_site_Å": 0.01, "largest_move_of_a_host_atom_Å": 0.08, "the_cell's_moment_μB": 3, "moment_on_the_guest_μB": 1.25, "highest_filled_orbital": {"eV": -0.21, "percent_on_the_guest": 8}, "lowest_empty_orbital": {"eV": 1.88, "percent_on_the_guest": 41}}, "0": {"nearest_atoms_Å": {"Se": [2.51, 2.52, 2.53, 2.53]}, "guest_off_its_site_Å": 0.17, "largest_move_of_a_host_atom_Å": 0.15, "the_cell's_moment_μB": 2, "moment_on_the_guest_μB": 1.17, "highest_filled_orbital": {"eV": 0.17, "percent_on_the_guest": 20}, "lowest_empty_orbital": {"eV": 2.73, "percent_on_the_guest": 53}}, "-1": {"nearest_atoms_Å": {"Se": [2.53, 2.55, 2.6, 2.63]}, "guest_off_its_site_Å": 0.06, "largest_move_of_a_host_atom_Å": 0.13, "the_cell's_moment_μB": 1, "moment_on_the_guest_μB": 0.78, "highest_filled_orbital": {"eV": 0.92, "percent_on_the_guest": 35}, "lowest_empty_orbital": {"eV": 4.21, "percent_on_the_guest": 65}}}}}, "structure": {"host": {"relaxed_in": "r²SCAN+rVV10", "relaxed_by": "our DFT code", "cell": {"a": 4.081, "c": 5.816}, "sites": [["Mg", "1a", 0, 0, 0], ["Zn", "1c", 0.5, 0.5, 0.5], ["Se", "2g", 0, 0.5, 0.2628]], "starting_structure": "an ordered model of a disordered alloy, made by putting other elements into a structure from the Materials Project or the Crystallography Open Database and relaxing it with the learned potential PET-OMat"}, "defect_in_r²SCAN+rVV10": {"supercell_vectors_Å": [[-4.081, -8.161, -5.816], [4.081, -8.161, 5.816], [-8.161, 4.081, 5.816]], "the_16_nearest_atoms_from_the_guest_by_charge_Å": {"+1, not settled": [["Se", 2.0, 0.0, -1.51], ["Se", 0.0, -2.01, 1.5], ["Se", -2.0, 0.01, -1.52], ["Se", 0.0, 2.02, 1.5], ["Mg", -4.07, 0.01, 0.04], ["Mg", 4.09, -0.01, 0.03], ["Zn", 2.08, -2.01, 2.9], ["Zn", 2.08, 2.01, 2.9], ["Mg", -0.01, -4.1, -0.05], ["Zn", -2.07, -2.02, 2.9], ["Mg", 0.02, 4.1, -0.04], ["Zn", 2.01, -2.08, -2.92], ["Zn", -2.07, 2.02, 2.92], ["Zn", 2.03, 2.08, -2.91], ["Zn", -2.01, 2.08, -2.93], ["Zn", -2.01, -2.08, -2.93]], "0": [["Se", -1.93, -0.04, -1.63], ["Se", 0.06, 1.96, 1.61], ["Se", 0.06, -1.98, 1.58], ["Se", 1.99, -0.04, -1.57], ["Mg", -3.94, -0.03, -0.01], ["Mg", 0.07, 3.96, 0.0], ["Mg", 0.04, -4.01, 0.0], ["Mg", 4.02, -0.03, 0.0], ["Zn", -2.0, 2.01, 2.96], ["Zn", -2.0, -2.04, 2.93], ["Zn", -1.98, 2.03, -2.96], ["Zn", 2.06, 2.01, -2.94], ["Zn", -1.98, -2.09, -2.97], ["Zn", 2.11, 2.02, 2.97], ["Zn", 2.07, -2.08, -2.96], ["Zn", 2.1, -2.05, 2.97]], "-1": [["Se", 0.13, 1.96, 1.58], ["Se", 0.0, -1.97, 1.59], ["Se", -2.01, -0.09, -1.61], ["Se", 2.09, 0.04, -1.57], ["Mg", 0.07, 3.93, -0.03], ["Mg", -3.96, -0.03, -0.02], ["Mg", 0.05, -3.98, 0.03], ["Zn", -1.92, 2.0, 2.9], ["Zn", -1.99, 1.95, -2.92], ["Mg", 4.09, 0.0, -0.03], ["Zn", 2.05, -2.05, 2.91], ["Zn", 2.12, -1.98, -2.91], ["Zn", -1.99, -2.07, 2.96], ["Zn", -2.01, -2.08, -2.96], ["Zn", 2.14, 2.01, -2.95], ["Zn", 2.13, 2.04, 2.94]], "-2": [["Se", 1.49, -0.12, -1.93], ["Se", -0.59, 1.94, 1.54], ["Se", -0.55, -2.07, 1.46], ["Se", -2.42, -0.12, -1.53], ["Mg", 3.02, -0.08, 0.02], ["Zn", 1.41, 2.0, 2.87], ["Zn", 1.4, -2.19, 2.85], ["Mg", -0.55, 3.87, -0.04], ["Zn", 1.43, 1.94, -3.12], ["Zn", 1.44, -2.19, -3.12], ["Mg", -0.6, -4.09, -0.02], ["Se", 3.47, 1.96, 1.48], ["Se", 3.47, -2.15, 1.47], ["Zn", -2.63, 1.84, -2.92], ["Zn", -2.55, -2.14, 2.81], ["Zn", -2.61, 2.02, 2.87]]}}}, "notes": {"on all the methods": ["Charges from +4 to −2 were calculated, in a supercell of 48 atoms whose images lie 10.8 Å apart. There, at one mean-value k-point, away from Γ, VASP relaxed 47 defect structures with PBEsol, and then, with r²SCAN+rVV10, the best at each charge that the defect held. A relaxation stops, often at its first step in the second functional, once it is predicted to gain under 4 meV more in the first or 8 meV in the second (16 after its first step), and that gain is counted. One that runs out of steps may have up to 50 meV left. The size correction (after Kumagai and Oba) uses a static permittivity of 7.8 to 8.1 by axis. Of the structures in PBEsol, 20 began from random distortions, at charges of +2, +1, 0, −1 and −2. Where PBEsol left other forms near the best there, the lowest few were relaxed in r²SCAN+rVV10 too. Last, three in PBEsol began from the best structure of a nearby charge. That stage found no clearly lower state that is counted. Since the first supercell's size can decide between close structures, three more of them, at charges of −1 and −2, were relaxed in r²SCAN+rVV10 in a larger one too. No clearly lower state came of that.", "An electron that might trap itself beside it wasn't sought.", "Only the nearest neighbours are listed, so longer bonds may be left out.", "Every value leaves out spin–orbit coupling, which in r²SCAN+rVV10 narrows the host's gap by 0.12 eV (5%).", "The host was relaxed with its symmetry kept. On a coarser k-mesh that both codes took, VASP's gap with the supercell's PAW files differs from our DFT code's in HSE06 by −0.015 eV (−0.5%), and in DD-RSH-CAM by −0.023 eV (−0.6%).", "DD-RSH-CAM's share of exact exchange comes from the electronic permittivity in r²SCAN, and wasn't made self-consistent. Fitted to the screening in the random-phase approximation on r²SCAN's bands, its inverse range is 1.19 Å⁻¹.", "The search can still miss a lower structure. In 91 settled defects of a random sample, twelve further random starting structures at each charge that they held lowered the least energy at some Fermi level by over 0.1 eV in 11, in r²SCAN's first supercell. The median of those falls was 0.4 eV (17% of the gap), and the largest 1.9 eV. Counting unstable charges too, 27 of 424 states fell by over 0.1 eV. This record's values include no such further random structures.", "To scale any error here, 0.1 eV is 3.4% of this crystal's gap in HSE06. The tests and other runs of ours that the methods' notes cite mostly used earlier builds of the programs."], "on r²SCAN+rVV10": ["Aligned by the mean electrostatic potential, HSE06's valence-band top lies 0.35 eV below r²SCAN+rVV10's, and its conduction-band bottom 0.18 eV above r²SCAN+rVV10's, whose gap is 2.42 eV with the supercell's settings. Unless it is said below, a deep level stays put while those edges move, so its depth changes by that edge's shift.", "With r²SCAN+rVV10, VASP also relaxed the states that are stable or nearly so in a larger supercell, of 96 atoms whose images lie 14.2 Å apart, and corrected them likewise. That changed their energies by +0.02 eV at +2, −0.02 eV at +1, +0.06 eV at 0, +0.01 eV at −1 and −0.03 eV at −2. The results include those changes, while the structures and the relaxation that follows a capture are the first cell's. Any other charge takes the change of the nearest one that was repeated. Counting from the valence-band top, the first cell alone gave (+1/0) at 0.72 eV; (0/−1) at 1.78 eV; (−1/−2) at 2.91 eV.", "At a charge of 0, with two unpaired electrons and 58% of the atoms' spin on one Pd, it has 4 Se at 2.54 Å, where Mg had 4 Se at 2.55 Å. At a charge of −1, with one unpaired electron and 72% of the atoms' spin on one Pd, it has 4 Se at 2.52 to 2.61 Å, where Mg had 4 Se at 2.55 Å. At a charge of +1, with three unpaired electrons and 48% of the atoms' spin on one Pd, it has 4 Se at 2.51 Å, where Mg had 4 Se at 2.55 Å. At a charge of −2, it has 4 Se at 2.44 to 2.86 Å, where Mg had 4 Se at 2.55 Å, and lies 0.6 Å off the site.", "These energies put the crystal 29 meV per atom above its competing phases of other formulas, which is within the functional's error, so it is taken as level with them, which narrows the chemical potentials' range or fixes them.", "At a charge of −1 the defect can capture a hole from the valence-band top, which frees 1.73 eV. The atoms then move, by 2.9 amu^½ Å in mass-weighted distance, and give 0.26 eV to phonons, so the emission peaks at 1.47 eV. Of that relaxation, 0.12 eV is the correction for the cell's size, mostly for the ions' polarisation beyond it. The motion and its forces are only those within the cell. By the forces that set off that motion, the phonons' mean energy is 24 meV, and so the Huang–Rhys factor is 11. That makes the band 0.19 eV wide at half its height in the cold, and 0.29 eV at 300 K. The two states' parabolas cross 2.0 eV up, which is the classical barrier to capture without light. Any error in HSE06's gap passes into these energies. Stiff modes rule the phonons' mean energy, so the Huang–Rhys factor is a lower bound. This isn't the light of a transition within Pd's own d or f shells, which wasn't calculated. In our tests of an earlier version of this method in GaN, emission peaks were 0.15 to 0.9 eV too low, or 4 to 26% of its gap.", "Where Pd has a partly filled d or f shell, its levels are less sure, since r²SCAN misplaces such a shell. The spin isn't settled, since in the first supercell, with one unpaired electron the charge of +1 lies only about 0.13 eV higher than with three. That near the conduction-band bottom, and at so high a charge, (−1/−2) may not lie in the gap at all, given the error of the correction for the cell's size.", "With the Fermi level at the valence-band top, the formation energy is 2.41 eV at a charge of +4. By these runs that charge is never stable, and in a larger cell the defect may not keep it.", "The size correction reaches 1.8 eV in the first supercell, so the energy at a charge of +3 is less sure. The level (−1/−2) lies inside r²SCAN's own conduction band, and would leave the gap if it moved with that edge to HSE06's. HSE06 often makes so wide a gap too narrow, by a few tenths of an eV or, in the widest, by over 2 eV, so levels may lie further from one edge or both than is given, and one just inside the true gap may be missed. The edges' error also passes into the formation energies of charged states, and of those with a shallow or localised carrier.", "The chemical potentials rest on energies at 0 K in r²SCAN+rVV10, by our DFT code, of the elements, the host and any competing phases, each relaxed within its symmetry and searched for lower magnetic states in small cells. Those phases were picked from lists of known and predicted crystals by earlier calculations and learned potentials' estimates, so one may have been missed. Unmeasured cells that seem to be only the host with a little of the guest weren't counted.", "The formation energy depends only on the difference between the two chemical potentials, and other pairs may give the same."], "on HSE06": ["Our DFT code then relaxed the perfect cell and nine of the defect's structures in HSE06, on the same lattice but without dispersion forces. The perfect cell's atoms moved by up to 0.01 Å, which gained 0.00 eV, and the defect's structures were given the same moves beforehand. The valence-band top and the gap of 2.94 eV are HSE06's by our DFT code for the crystal's own cell, whose atoms were relaxed likewise, but on a k-mesh and with its symmetry kept. That hardly changed the gap.", "At each structure's end our DFT code searched for a lower electronic state, with the net spin free. The atoms were held in that search, so it can miss a state that is lower only once they have moved. For the states that count it found none more than 0.03 eV lower.", "With r²SCAN+rVV10, VASP also relaxed the states that are stable or nearly so in a larger supercell, of 96 atoms whose images lie 14.2 Å apart, and corrected them likewise. That changed their energies by +0.02 eV at +2, −0.02 eV at +1, +0.06 eV at 0, +0.01 eV at −1 and −0.03 eV at −2. HSE06 wasn't run in that cell, and its energies at those charges are given the same changes. Any other charge takes the change of the nearest one that was repeated.", "As the Fermi level rises through the gap, the defect's charge goes from +1 to 0, then −1. (+1/0) lies 0.61 eV above the valence-band top and 2.33 eV below the conduction-band bottom. (0/−1) lies 1.60 eV above the valence-band top and 1.35 eV below the conduction-band bottom.", "Counting from the valence-band top, the study from r²SCAN+rVV10's energies, in the same gap, has (+1/0) at 0.80 eV; (0/−1) at 1.73 eV; (−1/−2) at 2.87 eV.", "At a charge of 0, with two unpaired electrons and 49% of the atoms' spin on one Pd, it has 4 Se at 2.51 Å, where Mg had 4 Se at 2.55 Å. At a charge of +1, with three unpaired electrons and 39% of the atoms' spin on one Pd, it has 4 Se at 2.48 Å, where Mg had 4 Se at 2.55 Å. At a charge of −1, with one unpaired electron and 67% of the atoms' spin on one Pd, it has 4 Se at 2.51 to 2.61 Å, where Mg had 4 Se at 2.55 Å.", "At a charge of −2 it can rearrange, but the best such structure that was found misses being stable by 0.06 eV where it comes nearest: it has 4 Se at 2.42 to 2.88 Å, where Mg had 4 Se at 2.55 Å, and lies 0.6 Å off the site.", "The defect's own relaxation in HSE06 gained 0.08 eV at +4, 0.04 eV at +3, 0.03 eV at +2, 0.01 eV at +1, 0.01 eV at 0, 0.00 eV at −1 and 0.01 eV at −2.", "At a charge of −1 the defect can capture a hole from the valence-band top, which frees 1.60 eV. The atoms then move, by 3.0 amu^½ Å in mass-weighted distance, and give 0.28 eV to phonons, so the emission peaks at 1.31 eV. Of that relaxation, 0.12 eV is the correction for the cell's size, mostly for the ions' polarisation beyond it. The motion and its forces are only those within the cell. By the forces that set off that motion, the phonons' mean energy is 25 meV, and so the Huang–Rhys factor is 12. That makes the band 0.20 eV wide at half its height in the cold, and 0.30 eV at 300 K. The two states' parabolas cross 1.5 eV up, which is the classical barrier to capture without light. Any error in HSE06's gap passes into these energies. Stiff modes rule the phonons' mean energy, so the Huang–Rhys factor is a lower bound. This isn't the light of a transition within Pd's own d or f shells, which wasn't calculated. This hybrid's light, as it's calculated here, wasn't checked against measurement.", "Where Pd has a partly filled d or f shell, its levels are less sure, since its starting structures and spins come from semilocal functionals, and a hybrid too can misplace such a shell.", "HSE06 often makes so wide a gap too narrow, by a few tenths of an eV or, in the widest, by over 2 eV, so levels may lie further from one edge or both than is given, and one just inside the true gap may be missed.", "The search can miss holes that are trapped on separate anions, and the hybrid was given a further start for them only where its notes say so, on one choice of atoms. So a state with several holes may lie lower than any here, by some tenths of an eV or more, which would move or add levels on the valence band's side."], "on DD-RSH-CAM": ["Our DFT code then relaxed the perfect cell and nine of the defect's structures in DD-RSH-CAM, on the same lattice but without dispersion forces. The perfect cell's atoms moved by up to 0.02 Å, which gained 0.04 eV, and the defect's structures were given the same moves beforehand. The valence-band top and the gap of 3.75 eV are DD-RSH-CAM's by our DFT code for the crystal's own cell, whose atoms were relaxed likewise, but on a k-mesh and with its symmetry kept. That widened the gap by 0.01 eV. DD-RSH-CAM's share of exact exchange falls from 100% at short range to 19% at long range, which is the inverse of the crystal's electronic permittivity, and is half way between at 0.4 Å.", "At each structure's end our DFT code searched for a lower electronic state, with the net spin free. The atoms were held in that search, so it can miss a state that is lower only once they have moved. For the states that count it found none more than 0.03 eV lower.", "With r²SCAN+rVV10, VASP also relaxed the states that are stable or nearly so in a larger supercell, of 96 atoms whose images lie 14.2 Å apart, and corrected them likewise. That changed their energies by +0.02 eV at +2, −0.02 eV at +1, +0.06 eV at 0, +0.01 eV at −1 and −0.03 eV at −2. DD-RSH-CAM wasn't run in that cell, and its energies at those charges are given the same changes. Any other charge takes the change of the nearest one that was repeated.", "As the Fermi level rises through the gap, the defect's charge goes from +1 to 0, then −1. (+1/0) lies 0.81 eV above the valence-band top and 2.94 eV below the conduction-band bottom. (0/−1) lies 1.92 eV above the valence-band top and 1.83 eV below the conduction-band bottom.", "Counting from the valence-band top, the study from r²SCAN+rVV10's energies, in HSE06's gap of 2.9 eV, has (+1/0) at 0.80 eV; (0/−1) at 1.73 eV; (−1/−2) at 2.87 eV. That puts (+1/0) 2.15 eV, (0/−1) 1.21 eV and (−1/−2) 0.08 eV below HSE06's conduction-band bottom.", "At a charge of 0, with two unpaired electrons and 58% of the atoms' spin on one Pd, it has 4 Se at 2.52 Å, where Mg had 4 Se at 2.54 Å. At a charge of +1, with three unpaired electrons and 42% of the atoms' spin on one Pd, it has 4 Se at 2.47 Å, where Mg had 4 Se at 2.54 Å. At a charge of −1, with one unpaired electron and 78% of the atoms' spin on one Pd, it has 4 Se at 2.53 to 2.63 Å, where Mg had 4 Se at 2.54 Å.", "At a charge of −2 it can rearrange, but the best such structure that was found misses being stable by 0.00 eV where it comes nearest: it has 4 Se at 2.42 to 2.90 Å, where Mg had 4 Se at 2.54 Å, and lies 0.7 Å off the site.", "The defect's own relaxation in DD-RSH-CAM gained 0.15 eV at +4, 0.07 eV at +3, 0.06 eV at +2, 0.01 eV at +1, 0.03 eV at 0, 0.02 eV at −1 and 0.02 eV at −2.", "At a charge of −1 the defect can capture a hole from the valence-band top, which frees 1.92 eV. The atoms then move, by 3.5 amu^½ Å in mass-weighted distance, and give 0.34 eV to phonons, so the emission peaks at 1.57 eV. Of that relaxation, 0.13 eV is the correction for the cell's size, mostly for the ions' polarisation beyond it. The motion and its forces are only those within the cell. By the forces that set off that motion, the phonons' mean energy is 25 meV, and so the Huang–Rhys factor is 14. That makes the band 0.22 eV wide at half its height in the cold, and 0.33 eV at 300 K. The two states' parabolas cross 1.8 eV up, which is the classical barrier to capture without light. Any error in DD-RSH-CAM's gap passes into these energies. Stiff modes rule the phonons' mean energy, so the Huang–Rhys factor is a lower bound. This isn't the light of a transition within Pd's own d or f shells, which wasn't calculated. This hybrid's light, as it's calculated here, wasn't checked against measurement.", "Where Pd has a partly filled d or f shell, its levels are less sure, since its starting structures and spins come from semilocal functionals, and a hybrid too can misplace such a shell.", "The search can miss holes that are trapped on separate anions, and the hybrid was given a further start for them only where its notes say so, on one choice of atoms. So a state with several holes may lie lower than any here, by some tenths of an eV or more, which would move or add levels on the valence band's side."]}, "run_times": ["HSE06 single point, with a search for lower states, in our DFT code, 2 runs (48 atoms): 156 to 418 s each on 8 vCPUs (AMD EPYC).", "HSE06 relaxation, with a search for lower states, in our DFT code, 10 runs (48 atoms): 118 to 898 s each on 8 vCPUs (AMD EPYC, Intel Xeon).", "HSE06 band edges of the host in our DFT code, 2 runs (4 atoms): 14 to 16 s each on 16 vCPUs (Intel Xeon).", "HSE06 relaxation of the host's own cell in our DFT code (4 atoms): 27 s on 8 vCPUs (Intel Xeon).", "DD-RSH-CAM single point, with a search for lower states, in our DFT code, 2 runs (48 atoms): 290 to 697 s each on 8 vCPUs (AMD EPYC).", "DD-RSH-CAM relaxation, with a search for lower states, in our DFT code, 10 runs (48 atoms): 184 to 4,534 s each on 8 vCPUs (AMD EPYC, Intel Xeon).", "DD-RSH-CAM band edges of the host in our DFT code, 2 runs (4 atoms): 7 to 30 s each on 16 vCPUs (AMD EPYC, Intel Xeon).", "DD-RSH-CAM relaxation of the host's own cell in our DFT code (4 atoms): 16 s on 8 vCPUs (Intel Xeon).", "HSE06 single point of a reference in our DFT code, 2 runs (1 to 2 atoms): 12 to 19 s each on 8 vCPUs (AMD EPYC).", "r²SCAN+rVV10 single point, with a search for lower states, in our DFT code, 5 runs (48 atoms): 41 to 326 s each on 8 vCPUs (AMD EPYC, Intel Xeon).", "r²SCAN+rVV10 single point of a reference in our DFT code, 2 runs (1 to 2 atoms): 4 to 5 s each on 8 vCPUs (AMD EPYC, Intel Xeon).", "G₀W₀ of the host in our DFT code (4 atoms): 22 s on 16 vCPUs (Intel Xeon).", "G₀W₀ of a doped supercell in our DFT code (48 atoms): 168 s on 16 vCPUs (AMD EPYC)."]}